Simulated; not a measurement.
{"formula": "La4RhPSe2", "space_group": "P2/m", "property": "electric field gradients and quadrupole couplings", "method": {"name": "r²SCAN+rVV10", "program": "dft", "known_error": "In our tests on 74 crystals, 83 quadrupole couplings of various elements lay typically 10% from the measured ones, and within 25% four times in five, though small ones can be far off."}, "notes": ["The gradients are for atoms at rest. Vzz is the tensor's principal value of largest size. A coupling is the size of eQVzz/h, for the isotope's tabulated quadrupole moment Q (Stone, IAEA, INDC(NDS)-0833, 2021). A site's number counts its element's sites in the structure's order."], "caution": "Some of these results are doubtful; see the notes after them.", "structure": {"cell": {"a": 7.396, "b": 4.223, "c": 7.483, "beta": 107.96}, "sites": [["La", "2m", 0.2476, 0, 0.7727], ["La", "2n", 0.244, 0.5, 0.2337], ["Rh", "1a", 0, 0, 0], ["P", "1e", 0.5, 0.5, 0], ["Se", "1f", 0, 0.5, 0.5], ["Se", "1g", 0.5, 0, 0.5]], "relaxed_in": "r²SCAN+rVV10", "starting_structure": "a calculated one from the Alexandria database"}, "values": {"sites": {"La1": {"Vzz_1e21_V_per_m2": 7.46, "asymmetry": 0.14, "Vzz_axis": "along its bonds to Rh and Se", "isotope": "139La", "quadrupole_coupling_size_MHz": 37.2, "highest_NQR_line_MHz": 7.95}, "La2": {"Vzz_1e21_V_per_m2": 3.99, "asymmetry": 0.73, "Vzz_axis": "along b", "isotope": "139La", "quadrupole_coupling_size_MHz": 19.9, "highest_NQR_line_MHz": 4.02}, "Rh": {"Vzz_1e21_V_per_m2": 10.1, "asymmetry": 0.01}, "P": {"Vzz_1e21_V_per_m2": -1.19, "asymmetry": 0.88}, "Se1": {"Vzz_1e21_V_per_m2": -2.43, "asymmetry": 0.48}, "Se2": {"Vzz_1e21_V_per_m2": 1.24, "asymmetry": 0.39}}}, "ground_state": {"method": "r²SCAN+rVV10", "program": "dft", "energy_above_hull_meV_per_atom": 81, "magnetic_order": "none"}, "notes_on_the_results": {"notes": ["At Rh, P, Se1 and Se2, a coarser mesh of k-points may change the gradient by up to a quarter, or by 0.04 × 10²¹ V/m² where it is small.", "Where the asymmetry is near 1, Vzz's sign and axis say little."]}, "run_times": {"this_property": ["r²SCAN+rVV10 single point with electric field gradients, 2 runs (8 atoms): 16 s (864 k-points) and 37 s (1,760 k-points) on 16 vCPUs (AMD EPYC)."]}}